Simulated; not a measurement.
{"formula": "Hf3Co2Cu", "space_group": "P4/mmm", "property": "relaxed structure and formation energy", "method": {"name": "r²SCAN", "program": "dft", "known_error": "On magnetic metals in our tests, it missed measured formation enthalpies by 0.08 eV per atom and volumes by 2% on average. Its competing phases and elements may have used any of our builds. Put on one zero, their energies agreed within 0.13 meV per atom in nine of ten, but about one magnetic run in fifty ended in another state."}, "notes": ["A learned potential took the relaxation's first steps, and DFT finished it. No distortion of lower symmetry was looked for, except any that an order of spins or orbitals brings, so the crystal may be unstable against one.", "The values with spin–orbit coupling rest on a further run, with no atom moved and the spins started along c. All the others leave it out.", "The hull is built from a list of measured and predicted phases of these elements, in the same method. Most of those were relaxed by a learned potential and then loosely by DFT, which in a few left the potential's cell as it was.", "In our tests the cohesive energies of 22 transition metals missed by 0.4 eV per atom on average, and a compound carries its elements' errors in proportion.", "The states at the Fermi level are averaged over about 0.1 eV.", "A label such as Hf1 counts that element's sites, in the structure's order.", "The formation energy is relative to hcp Hf, ferromagnetic fcc Co (lower in r²SCAN than its usual form) and fcc Cu.", "Our list of phases has no other structure of this formula, so none was compared.", "r²SCAN puts the magnetic metals Cr, Fe and Co too low in energy beside many of their compounds, so one that has been made can seem unstable, most of all where that element is among its competing phases. In our tests, the formation energies of CoSb, Co₂P, Zr₂Co, HfCo₂, FeGe, FeSi and Cr₃Si lay about 0.1 to 0.2 eV per atom above measured ones, but those of Pt's alloys with Cr or Fe (CrPt₃, FePt, FePt₃ and Fe₃Pt) lay about as far below.", "r²SCAN can give a metal moments that are too large, or that the real one lacks, and can choose the wrong order."], "values": {"formation_energy_eV_per_atom": -0.303, "energy_above_hull_meV_per_atom": 31, "cohesive_energy_eV_per_atom": 5.71, "band_gap_eV": 0.0, "states_at_fermi_level_per_eV_per_atom": 0.47, "unenhanced_sommerfeld_coefficient_mJ_per_K2_per_mol_of_atoms": 1.12, "density_g_per_cm3": 12.25, "volume_Å3_per_atom": 16.19, "magnetic_order": "ferromagnetic", "kind_of_order_is_decided_in_this_method": true, "net_moment_μB_per_formula_unit": 1.42, "formation_energy_with_spin_orbit_eV_per_atom": -0.311, "band_gap_with_spin_orbit_eV": 0.0, "states_at_fermi_level_with_spin_orbit_per_eV_per_atom": 0.5, "dimensions_of_bonding": 3, "is_polar": false, "nearest_neighbours_Å": {"Hf–Co": 2.74, "Hf–Cu": 2.79}, "neighbours": {"Hf1": "8 Co at 2.76 Å and 6 Hf (2 at 3.16 and 4 at 3.18 Å)", "Hf2": "4 Co at 2.74 Å, 4 Cu at 2.79 Å and 6 Hf (1 at 3.16, 4 at 3.18 and 1 at 3.29 Å)", "Co": "8 Hf (4 at 2.74 and 4 at 2.76 Å), 5 Co (4 at 3.18 and 1 at 3.19 Å) and 1 Cu at 3.21 Å", "Cu": "8 Hf at 2.79 Å, 4 Cu at 3.18 Å and 2 Co at 3.21 Å"}, "lowest_mixture_of_other_formulas": [{"formula": "HfCo", "space_group": "Pm-3m", "share_of_atoms": 0.667, "formation_energy_eV_per_atom": -0.412, "structure_is_from": "the Materials Project"}, {"formula": "Hf7Cu10", "space_group": "Cmce", "share_of_atoms": 0.218, "formation_energy_eV_per_atom": -0.19, "structure_is_from": "the Materials Project"}, {"formula": "Hf2Cu", "space_group": "I4/mmm", "share_of_atoms": 0.115, "formation_energy_eV_per_atom": -0.153, "structure_is_from": "the Materials Project"}], "energy_above_that_mixture_meV_per_atom": 31}, "structure": {"cell": {"a": 3.18, "c": 9.609}, "sites": [["Hf", "1a", 0, 0, 0], ["Hf", "2g", 0, 0, 0.3289], ["Co", "2h", 0.5, 0.5, 0.1659], ["Cu", "1d", 0.5, 0.5, 0.5]], "relaxed_in": "r²SCAN", "before_relaxation": {"source": "a calculated one from the Alexandria database", "space_group": "P4/mmm", "cell": {"a": 3.178, "c": 9.55}, "sites": [["Hf", "1a", 0, 0, 0], ["Hf", "2g", 0, 0, 0.3238], ["Co", "2h", 0.5, 0.5, 0.1627], ["Cu", "1d", 0.5, 0.5, 0.5]]}}, "run_times": {"relaxation_and_ground_state": ["The learned potential PET-OMat, first guess at the structure, which DFT may not use (6 atoms): 13 s on 4 vCPUs (Intel Xeon).", "r²SCAN single point, 17 runs: from 9 s (6 atoms, 324 k-points, light settings) to 45 s (12 atoms, 200 k-points, spin-polarised, light settings) on 4 vCPUs (Intel Xeon), summing to 7.3 min.", "r²SCAN single point, 3 runs (spin-polarised): from 63 s (24 atoms, 96 k-points, light settings) to 3.1 min (24 atoms, 234 k-points) on 16 vCPUs (Intel Xeon), summing to 5.3 min.", "r²SCAN relaxation, 4 runs (spin-polarised): from 20 s (6 atoms, 968 k-points, 4 steps) to 67 s (24 atoms, 96 k-points, 7 steps) on 16 vCPUs, summing to 2.5 min.", "r²SCAN single point with band energies (6 atoms, 968 k-points, bands at 234 k-points, spin-polarised): 27 s on 16 vCPUs (Intel Xeon).", "r²SCAN single point with density of states (6 atoms, 243 k-points, 1,944-point k-mesh for the density of states, spin-polarised): 27 s on 4 vCPUs (Intel Xeon).", "r²SCAN+SOC single point with density of states (6 atoms, 243 k-points, 1,944-point k-mesh for the density of states): 21 s on 16 vCPUs (Intel Xeon).", "Together these used 2.8 vCPU-hours."]}}